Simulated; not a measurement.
{"formula": "NiB", "space_group": "Cmcm", "property": "relaxed structure and ground state", "method": {"name": "BEEF-vdW", "program": "VASP 6.6.1", "in_general": "The crystal is relaxed with density functional theory in VASP, a plane-wave PAW code, using BEEF-vdW, a nonlocal van der Waals functional that was trained on molecules, solids and surfaces, with spin. DFT starts from a learned potential's guess (PET-MAD or PET-OMat) where that lies near the starting structure, and from the starting structure too where the guess goes far. A few collinear magnetic orders are tried wherever a moment survives, and the relaxation keeps the starting symmetry unless such an order lowers it. All this is at 0 K, for perfectly ordered crystals, without zero-point energy, spin–orbit coupling or a Hubbard U. VASP gives the energies, forces and stresses, and our own optimiser moves the atoms and the cell, with the stress corrected for the finite cutoff."}, "structure": {"cell": {"a": 2.966, "b": 7.399, "c": 2.983}, "sites": [["Ni", "4c", 0, 0.1471, 0.25], ["B", "4c", 0, 0.4338, 0.25]], "relaxed_in": "BEEF-vdW", "starting_structure": "a measured one from the Crystallography Open Database", "before_relaxation": {"space_group": "Cmcm", "cell": {"a": 2.925, "b": 7.396, "c": 2.966}, "sites": [["Ni", "4c", 0, 0.146, 0.25], ["B", "4c", 0, 0.44, 0.25]]}}, "values": {"volume_Å3_per_atom": 8.18, "density_g_per_cm3": 7.05, "formation_energy_eV_per_atom": -0.21, "band_gap_eV": 0.0, "magnetic_order": "none"}, "measured": ["Measured at an unlisted temperature: a = 2.925 Å, b = 7.396 Å and c = 2.966 Å (Wyckoff, Crystal Structures, volume 1, 1963; COD 9008947). The relaxed volume is 2.0% larger. In the measured cell, the relaxed fractional coordinates put every atom within 0.05 Å of its measured place."], "notes_on_the_results": {"notes": ["Relaxed NiB: space group Cmcm, 4 atoms in the primitive cell, 8.18 Å³ per atom, 7.05 g/cm³", "Neighbours: Ni has 7 B (1 at 2.12, 2 at 2.17 and 4 at 2.19 Å) and 6 Ni (4 at 2.60 and 2 at 2.64 Å). B has 2 B at 1.78 Å (113° apart) and 7 Ni (1 at 2.12, 2 at 2.17 and 4 at 2.19 Å).", "Formation energy: −0.210 eV per atom, from ferromagnetic fcc Ni (space group Fm-3m) and α-rhombohedral B (space group R-3m).", "Magnetism: no moments. No lower state came from starting with parallel spins.", "Band gap (BEEF-vdW): none, so it is a metal. Its electrons could fill whole bands, but these overlap the next by at least 1.90 eV. The density of states at the Fermi level, averaged over about 0.1 eV, is 0.29 per eV per atom."]}, "run_times": {"this_calculation": ["VASP, BEEF-vdW single point, 3 runs (4 atoms, light settings): from 16 s (864 k-points) to 29 s (864 k-points, spin-polarised) on 16 vCPUs, summing to 66 s.", "The learned potential PET-OMat, finite-difference Hessian to precondition DFT's relaxation, 2 runs (4 atoms): 6 to 7 s each on 4 vCPUs (AMD EPYC).", "VASP, BEEF-vdW relaxation, 2 runs (4 atoms): 62 s (560 k-points, 4 steps) and 3.9 min (3,240 k-points, 3 steps) on 16 vCPUs.", "VASP, BEEF-vdW single point with band energies (4 atoms, 1,280 k-points, bands at 518 k-points): 60 s on 16 vCPUs (Intel Xeon).", "Together these used 1.9 vCPU-hours."]}}